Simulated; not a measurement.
{"formula": "Ba3SiO5", "space_group": "I4/mcm", "property": "point defect", "of": {"defect": "F on O's site", "site": ["O", "4c", 0, 0, 0]}, "method": {"name": "HSE06 supercell at one k-point, with the atoms held where r²SCAN left them after a search in PBEsol, and corrected for its size", "program": "VASP 6.6.1, with our DFT code for the band gap and the permittivities, and pydefect 0.10.1 for the correction", "known_error": "Twenty donors' levels were 0.13 eV from measured ones on average, but the eight deeper than 0.1 eV were 0.3 off and the worst 1.2."}, "notes": ["Charges from +1 to −1 were calculated, in a supercell of 72 atoms whose images lie 10.3 Å apart. There, at one mean-value k-point, away from Γ, VASP relaxed nine defect structures with PBEsol, and then, with r²SCAN, the best at each charge that the defect held. A relaxation stops, often at its first step in the second functional, once it is predicted to gain under 4 meV more in the first or 8 meV in the second, and that gain is counted. One that runs out of steps may have up to 50 meV left. The size correction (after Kumagai and Oba) uses a static permittivity of 20 to 28 by axis. Of two sites it is on the one that is lowest at a charge of +1, by 1.75 eV in PBEsol. Its other charges were started only there, and on another site its levels may differ.", "Only the nearest neighbours are listed, so longer bonds may be left out.", "The remaining notes are on the crystal's structure and ground state.", "The gap in r²SCAN is typically 20 to 30% too narrow, by our tests."], "caution": "Some of these results are doubtful; see the notes after them.", "structure": {"cell": {"a": 7.299, "c": 11.273}, "sites": [["Ba", "4a", 0, 0, 0.25], ["Ba", "8h", 0.1824, 0.6824, 0], ["Si", "4b", 0, 0.5, 0.25], ["O", "4c", 0, 0, 0], ["O", "16l", 0.1272, 0.6272, 0.3373]], "relaxed_in": "r²SCAN", "starting_structure": "a measured one from the Crystallography Open Database"}, "values": {"host_band_gap_eV": 5.01, "stable_charges": null, "transition_levels": [{"charges": "+1/0", "above_valence_band_eV": null, "below_conduction_band_eV": null}]}, "ground_state": {"method": "r²SCAN", "program": "our DFT code", "energy_above_hull_meV_per_atom": 0, "magnetic_order": "none"}, "notes_on_the_results": {"notes": ["VASP then ran HSE06 on two of the defect's structures and on the perfect cell, with the atoms held. Those are the states that were stable in r²SCAN or might become so, and the hybrid hasn't tested any other charge. The valence-band top is the perfect cell's highest level, moved by r²SCAN's step from its k-point to the true top, and the gap of 5.0 eV is HSE06's by our DFT code.", "The study in r²SCAN has these doubts. An electron traps itself beside it by 0.39 eV, and in the perfect crystal by perhaps 0.28 eV, so the defect hardly binds it, and the energy and levels at a charge of 0 aren't counted. The hybrid ran only on its structures, so a level beside a charge of 0 isn't settled here either.", "As the Fermi level rises through the gap, the defect's charge seems to go from +1 to 0. (+1/0) isn't settled: at a charge of 0, the study in r²SCAN, with self-interaction taken out, traps its electron, and the hybrid binds it less than that study does, and by under 0.6 eV if at all, on a structure from that study. It isn't known whether the defect can turn negative.", "Counting from the valence-band top, the study from r²SCAN's energies, in the same gap, has (+1/0) at 4.63 eV. That study's energy at a charge of 0 isn't plain r²SCAN's, whose self-interaction tends to spread a carrier. The trapped electron's energy is taken from its orbital, as calculated in the same structure without that carrier. Not all of that study's levels are settled.", "At a charge of +1, it has 6 Ba at 2.75 to 2.93 Å and 8 O at 3.34 Å, where O had 6 Ba at 2.67 to 2.82 Å and 8 O at 3.41 Å.", "With self-interaction taken out, the study in r²SCAN traps an electron 0.39 eV from the conduction-band bottom, at a charge of 0. Methods can differ by half an eV or more on such a carrier, even on one structure.", "These further numbers aren't settled. A state at a charge of 0 isn't counted, since a carrier is bound less than in r²SCAN with its self-interaction taken out. If it is counted, then by HSE06's own states, at +1 and 0, (+1/0) lies 0.13 eV below the conduction-band bottom. The energy of so spread an electron depends on the cell. At its one k-point, the perfect crystal's lowest empty level lies 0.02 eV above the conduction-band bottom, and the electron gains up to 0.11 eV by exchange with itself.", "No starting structure put a second electron into the first one's distortion, so a state with two may lie lower than any here, which would deepen its level or add one.", "HSE06 often makes so wide a gap too narrow, by a few tenths of an eV or, in the widest, by over 2 eV, so levels may lie further from one edge or both than is given, and one just inside the true gap may be missed."]}, "run_times": {"this_property": ["Our DFT code, r²SCAN single point (18 atoms, 32 k-points): 8 s on 4 vCPUs (AMD EPYC).", "Our DFT code, HSE06 single point with band energies (18 atoms, 16 k-points, bands at 1 k-point): 31 s on 16 vCPUs (AMD EPYC).", "Our DFT code, r²SCAN single point with band energies (18 atoms, 75 k-points, bands at 4 k-points): 6 s on 4 vCPUs (AMD EPYC).", "Our DFT code, r²SCAN DFPT Γ-point phonons, permittivity and Born charges with their ground state (18 atoms, 32 k-points, 32-point k-mesh for the density and further k-points of its own for the field's response): 26 s on 16 vCPUs (AMD EPYC).", "pydefect, finite-size charge corrections, 13 runs: 2 to 4 s each on 4 vCPUs, summing to 34 s.", "Its runs, timed or not, include those on the perfect crystal, and the semilocal search for the defect's structures."]}}